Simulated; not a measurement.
{"formula": "VCrB", "space_group": "Cmcm", "property": "electric field gradients and quadrupole couplings", "method": {"name": "r²SCAN", "program": "dft", "known_error": "In our tests on 74 crystals, none a known magnet or with a U, 83 quadrupole couplings lay typically 10% from the measured ones, but small ones can be far off, and in four salts with nearly degenerate d orbitals Fe's Mössbauer splittings were mostly 1.6 to 3 times too large."}, "notes": ["The gradients are for atoms at rest. Vzz is the tensor's principal value of largest size. A coupling is the size of eQVzz/h, for the isotope's tabulated quadrupole moment Q (Stone, IAEA, INDC(NDS)-0833, 2021).", "The gradients are those of the magnetic state, whose order, uneven filling of the orbitals or slight distortion can give a site a gradient or an asymmetry that the structure's symmetry forbids. Where it makes a site's atoms differ, the largest is given. An NQR line leaves out the hyperfine field of that order, which would split it.", "The remaining notes are on the crystal's structure and ground state.", "r²SCAN puts the magnetic metals Cr, Fe and Co too low in energy beside many of their compounds, so one that has been made can seem unstable, most of all where that element is among its competing phases.", "r²SCAN can give a metal moments that are too large, or that the real one lacks, and can choose the wrong order."], "caution": "Some of these results are doubtful; see the notes after them.", "values": {"sites": {"V": {"Vzz_1e21_V_per_m2": -0.87, "asymmetry": 0.7, "isotope": "51V", "quadrupole_coupling_size_MHz": 1.09, "highest_NQR_line_MHz": 0.222}, "Cr": {"Vzz_1e21_V_per_m2": -1.23, "asymmetry": 0.46, "isotope": "53Cr", "quadrupole_coupling_size_MHz": 4.48, "highest_NQR_line_MHz": 2.32}, "B": {"Vzz_1e21_V_per_m2": 0.09, "asymmetry": 0.45, "Vzz_axis": "along c", "isotope": "11B", "quadrupole_coupling_size_MHz": 0.084, "highest_NQR_line_MHz": 0.044}}}, "structure": {"cell": {"a": 2.988, "b": 13.842, "c": 2.959}, "sites": [["V", "4c", 0, 0.0862, 0.25], ["Cr", "4c", 0, 0.2994, 0.25], ["B", "4c", 0, 0.4652, 0.25]], "relaxed_in": "r²SCAN", "starting_structure": "a calculated one from the Alexandria database"}, "ground_state": {"method": "r²SCAN", "program": "dft", "energy_above_hull_meV_per_atom": 81, "magnetic_order": "antiferromagnetic"}, "notes_on_the_results": {"notes": ["By Löwdin's projections, B's p orbital along the axis of Vzz holds 0.86 electrons, and the two across it 0.96 each on average. These counts move charge from anions to cations, so they compare only between sites with like neighbours, and to about 0.03 electron. In our tests an imbalance of under 0.2 electron followed the gradient poorly.", "At V and Cr, a coarser mesh of k-points may change the gradient by up to a quarter, or by 0.04 × 10²¹ V/m² where it is small."]}, "run_times": {"this_property": ["r²SCAN single point with electric field gradients, 2 runs (6 atoms, spin-polarised): 99 s (3,000 k-points) and 2.9 min (6,400 k-points) on 16 vCPUs (Intel Xeon).", "r²SCAN single point (6 atoms, 1,512 k-points, spin-polarised): 4.1 min on 4 vCPUs (Intel Xeon).", "Together these used 88 vCPU-minutes."]}}